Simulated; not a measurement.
{"formula": "CaGe2", "space_group": "P6_3mc", "property": "plasma frequency and Fermi velocity", "method": {"name": "r²SCAN", "program": "The DFT code and BoltzTraP2 26.3.1", "known_error": "In our tests on 28 metals, its plasma frequencies missed the measured ones by 13% in the median and were mostly too high, most of all in the magnets Fe and FeSn, at 1.7 and 2.6 times the measured."}, "notes": ["BoltzTraP2 interpolated the bands from 714 irreducible k-points. The sums over the Fermi surface are at 300 K, without spin–orbit coupling. The plasma frequency is Drude's, unscreened. All electrons are taken to have one mean free path λ, which isn't calculated. Correlations that make electrons heavier are left out."], "caution": "Some of these results are doubtful; see the notes after them.", "values": {"plasma_frequency_eV": 1.49, "rms_fermi_velocity_1e5_m_per_s": 4.5, "resistivity_times_mean_free_path_1e-16_ohm_m2": 112, "lowest_plasma_frequency_eV": 1.42, "highest_plasma_frequency_eV": 1.53, "resistivity_times_mean_free_path_along_best_axis_1e-16_ohm_m2": 102, "resistivity_times_mean_free_path_along_worst_axis_1e-16_ohm_m2": 140}, "structure": {"cell": {"a": 4.001, "c": 10.148}, "sites": [["Ca", "2b", "1/3", "2/3", 0], ["Ge", "2a", 0, 0, 0.2077], ["Ge", "2b", "1/3", "2/3", 0.3124]], "relaxed_in": "r²SCAN", "starting_structure": "a calculated one from the Materials Project"}, "ground_state": {"method": "r²SCAN", "program": "dft", "energy_above_hull_meV_per_atom": 0, "magnetic_order": "none"}, "notes_on_the_results": {"notes": ["The plasma frequency is 1.53 eV in the ab plane and 1.42 along c, with a root mean square of 1.49.", "The resistivity times λ is 102 × 10⁻¹⁶ Ω m² in the ab plane and 140 along c, with a harmonic mean of 112.", "In this method it has few carriers, whose number rests on a slight overlap of the bands, so these figures are only rough."]}, "run_times": {"this_property": ["r²SCAN single point with band energies, 2 runs (6 atoms, 400 k-points): 14 s (bands at 57 k-points) and 19 s (bands at 120 k-points) on 4 vCPUs (AMD EPYC).", "r²SCAN single point with band energies, 5 runs (6 atoms, 400 k-points): from 10 s (bands at 280 k-points) to 22 s (bands at 714 k-points) on 16 vCPUs (AMD EPYC), summing to 70 s.", "BoltzTraP2, band interpolation and Boltzmann transport, 4 runs (6 atoms, 3 bands): from 7 s (57 irreducible k-points) to 7 s (714 irreducible k-points) on 4 vCPUs, summing to 28 s.", "Together these used 23 vCPU-minutes."]}}